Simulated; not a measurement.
{"formula": "CuAu2Zn8", "space_group": "C2/m", "property": "electric field gradients and quadrupole couplings", "method": {"name": "r²SCAN", "program": "dft", "known_error": "These runs use's own PAW data, which differ from the ground state's."}, "notes": ["The gradients are for atoms at rest. Vzz is the tensor's principal value of largest size. A coupling is the size of eQVzz/h, for the isotope's tabulated quadrupole moment Q (Stone, IAEA, INDC(NDS)-0833, 2021). A site's number counts its element's sites in the structure's order.", "Spin–orbit coupling is left out, which can move the gradients at and beside Au. In our tests it moved some heavy elements' by next to nothing, and Bi's in Bi₂Se₃ by over half.", "At Cu, Zn1, Zn2, Zn3 and Zn4, a coarser mesh of k-points may change the gradient by up to a quarter, or by 0.04 × 10²¹ V/m² where it is small."], "caution": "Some of these results are doubtful; see the notes after them.", "values": {"sites": {"Cu": {"Vzz_1e21_V_per_m2": 2.21, "asymmetry": 0.68, "isotope": "63Cu", "quadrupole_coupling_size_MHz": 11.8, "highest_NQR_line_MHz": 6.32}, "Au": {"Vzz_1e21_V_per_m2": 9.05, "asymmetry": 0.54, "Vzz_axis": "at 46° to its shortest bond (to Zn)", "isotope": "197Au", "quadrupole_coupling_size_MHz": 120, "highest_NQR_line_MHz": 62.8}, "Zn1": {"Vzz_1e21_V_per_m2": -3.7, "asymmetry": 0.14, "isotope": "67Zn", "quadrupole_coupling_size_MHz": 10.9, "highest_NQR_line_MHz": 3.26}, "Zn2": {"Vzz_1e21_V_per_m2": 1.7, "asymmetry": 0.27, "isotope": "67Zn", "quadrupole_coupling_size_MHz": 5.03, "highest_NQR_line_MHz": 1.49}, "Zn3": {"Vzz_1e21_V_per_m2": 1.82, "asymmetry": 0.46, "isotope": "67Zn", "quadrupole_coupling_size_MHz": 5.36, "highest_NQR_line_MHz": 1.55}, "Zn4": {"Vzz_1e21_V_per_m2": 3.02, "asymmetry": 0.55, "isotope": "67Zn", "quadrupole_coupling_size_MHz": 8.92, "highest_NQR_line_MHz": 2.54}}}, "structure": {"cell": {"a": 17.079, "b": 4.348, "c": 4.633, "beta": 104.86}, "sites": [["Cu", "2a", 0, 0, 0], ["Au", "4i", 0.3327, 0, 0.241], ["Zn", "4i", 0.0757, 0, 0.5385], ["Zn", "4i", 0.1572, 0, 0.095], ["Zn", "4i", 0.2513, 0, 0.6658], ["Zn", "4i", 0.4265, 0, 0.8313]], "relaxed_in": "r²SCAN", "starting_structure": "a calculated one from the Alexandria database"}, "ground_state": {"method": "r²SCAN", "program": "dft", "energy_above_hull_meV_per_atom": 51, "magnetic_order": "none"}, "notes_on_the_results": {"notes": ["At Au, a coarser mesh of k-points changes the gradient by 6%.", "By Löwdin's projections in the DFT code, Au's d orbitals hold 9.77 electrons, and dxy + dx²−y² − (dxz + dyz)/2 − dz² is −0.02, with z along the axis of Vzz. These counts move charge from anions to cations, so they compare only between sites with like neighbours, and to about 0.03 electron. A positive imbalance makes Vzz more positive, but uneven p orbitals, which aren't counted, often outweigh it.", "The gradient at Au is less sure than the known error says. Those of linear gold(I) were 11 to 38% too small, and those of square-planar gold(III) up to 1.9 mm/s off, most of all where the measured one is near zero.", "The remaining notes are on the crystal's structure and ground state.", "The crystal's relaxation moved far from the starting structure."]}, "run_times": {"this_property": ["r²SCAN single point with electric field gradients (11 atoms, 1,125 k-points): 59 s on 4 vCPUs (Intel Xeon).", "r²SCAN single point with electric field gradients on a coarser k-mesh as a check (11 atoms, 576 k-points): 82 s on 4 vCPUs (Intel Xeon).", "r²SCAN single point (11 atoms, 576 k-points): 25 s on 16 vCPUs (AMD EPYC).", "Together these used 16 vCPU-minutes."]}}